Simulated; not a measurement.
{"title": "Oxidant's insertion, on α-cristobalite SiO₂(101) with 4.9 single silanols per nm²: first SiH₂(NHtBu)₂ binds at O–H and loses NHtBu as tBuNH₂; and in this step H₂O₂ puts one oxygen into the grafted atom's bond to H", "sort": "oxidant's insertion", "process": "Steps of this sort occur in a co-reactant's half-cycle of atomic layer deposition. These molecules and this surface are one of many combinations that were calculated for comparison, and need not be a working process.", "equation": "O–SiH₂(NHtBu)* + H₂O₂ → O–SiH(NHtBu)(OH)* + H₂O", "notation": "A star marks what is bound to the surface. The atoms before a grafted atom count the surface's hydrogens that its ligands have taken, and it may be bonded to more. NHtBu is tert-butylamido.", "surface": "α-cristobalite SiO₂(101) with 4.9 single silanols per nm², carrying the product of O–H* + SiH₂(NHtBu)₂ → O–SiH₂(NHtBu)* + tBuNH₂. Its Si atom is bonded to one O of the face's own", "molecules": ["SiH₂(NHtBu)₂, bis(tert-butylamino)silane (BTBAS)", "H₂O₂, hydrogen peroxide"], "series": [{"series": "on α-cristobalite SiO₂(101) with 4.9 single silanols per nm²: first SiH₂(NHtBu)₂ binds at O–H and loses NHtBu as tBuNH₂; and in this step a molecule puts one oxygen into the grafted atom's bond to H", "what_changes": "the molecule", "here": "H₂O₂"}], "method": {"slab": "The slab was cut from the bulk crystal, with two sheets of tetrahedra. Its lowest layers are held at the bulk's places, and their cut bonds are capped with H. Its top was annealed with the learned potential PET-MAD-S 1.6, and r²SCAN+rVV10 then chose among several forms. The cell has r²SCAN+rVV10's own lattice constants. For this record DFT relaxed all but the 40 held atoms of the slab's 129 (Si₃₃C₄H₂₇NO₆₄), in a periodic cell of 12.86 by 12.86 Å at 99° (1.63 nm²) that is 25 Å high. Any DFT that went into making the slab beforehand, as for its lattice constants, was done in our DFT code, another plane-wave PAW code.", "dft": "Plane-wave PAW DFT in VASP 6.6.1, with a cutoff of 500 eV, the Γ point alone, Gaussian smearing of 0.01 eV and a dipole correction. Each gas is one molecule in a box, at the same cutoff. The PAW datasets are VASP's C_GW_new, H_GW, N_GW_new, O_GW_new and Si, whose projectors are applied in real space on slabs. Structures were converged on r²SCAN+rVV10's own forces, to 0.03 eV/Å unless a doubt says otherwise, by our optimiser, in which a learned potential only chooses the next point. Each energy is then a single point from a fresh start, with its total moment held at a whole number. Where a closed shell on a slab had orbitals that polarise easily, or a narrow gap, a start with opposed moments was tried too, and a triplet if that won, if the gap was narrow or, in r²SCAN+rVV10, if one atom had filled and empty levels close together. A molecule with a small gap was tried at other total moments. Other methods began from r²SCAN+rVV10's moments, and on a slab kept an open shell's total. The lowest state is given, and that search can miss a lower one. The values in HSE06-D3(BJ), rev-vdW-DF2 and RPBE are such single points on r²SCAN+rVV10's structures, and not those methods' own minima or saddles. RPBE has no dispersion term, so can put a state that dispersion binds, as it does a large adsorbed molecule, far too high. Short launches in RPBE start each run, seed its spins, and print the charges of r²SCAN+rVV10's orbitals, which they then hold still. Their energies and forces, of which VASP can warn, aren't used.", "search": "Paths were searched with the potential PET-MAD (PET-MAD-S 1.6, learned from r²SCAN without spin), with D3(BJ) added. From 2 choices of reacting atoms it relaxed 288 poses with the bonds half made, tried to climb from 39 of them to saddles, and drove the bonds from 20 other starts, and found 19 paths, repeats included. A second learned potential made 184 further searches for saddles and relaxed 200 poses of the adsorbed gas. 7 of the lowest paths were then tried in DFT. The record gives one that runs downhill from the gas if there is one, and otherwise the lowest, preferring those without side reactions. Each saddle has a negative curvature in DFT, and was followed down on both sides. A lower path, or another reaction altogether, may exist. Any barrier between the gas and the path's start wasn't searched for in DFT.", "clusters": "A value “on a cluster” is the slab's in HSE06-D3(BJ), plus the named method's less HSE06-D3(BJ)'s on H7NO3Si, which is cut from each structure around the reacting atoms, with H on its 2 cut bonds. A gas is its own cluster. Those runs are PySCF's, all-electron and scalar-relativistic (X2C), with density fitting and no counterpoise correction. The functionals are in x2c-TZVPPall with added diffuse functions, and the VV10 and rVV10 terms are evaluated on densities that were converged without them. CCSD(T) is on restricted Hartree–Fock orbitals in x2c-TZVPPall, with a frozen core, and without the empty natural orbitals that MP2 and HSE06 hardly fill. MP2 adds those orbitals and the step to x2c-QZVPPall with diffuse functions, without extrapolating. Whatever the cluster leaves out, such as most of a molecule's binding by dispersion, stays the hybrid's. As a test of the cut, the change from r²SCAN+rVV10 to HSE06-D3(BJ) in the reaction energy differs by 0.00 eV between cluster and slab, or 0% of that value. In six other cases, ωB97M-V's values on a cluster lay a mean 0.07 eV (6%) from its values on the whole slab in our DFT code, mostly binding more, and 0.19 eV (25%) for one adsorption.", "zero_point_terms": "They are harmonic, from the vibrations of 10 atoms at and around the reacting bonds, with all the others held. Each is for r²SCAN+rVV10's own states, and needn't suit a method whose value is between others. DFT's are from central differences of 0.03 Å, which soften the turning of an X–H, so that a free H₂'s or HF's reads up to about 200i cm⁻¹. "}, "known_errors": ["This sort of step hasn't been checked against measurements. Where 17 of our saddles' energies from the gas were set against experiments, mostly for small molecules on silicon and metals, r²SCAN+rVV10 was off by 0.38 eV on average (70% of their mean size), and too low in 16. On the same structures the error was 0.30 eV (55%) in rev-vdW-DF2, 0.28 eV (51%) in RPBE. These checks, and any counts of repeated searches, are from calculations in our DFT code, another code. On our DFT code's structures for 81 cases, VASP's barriers and energies differed from that code's by a mean 0.016 eV in r²SCAN+rVV10 (1.4% of their mean size), by 0.009 eV or less in HSE06-D3(BJ) and RPBE (under 1%), and by 0.031 eV in rev-vdW-DF2 (3%). In the 38 quickest of 64 cases that were repeated whole, r²SCAN+rVV10's values differed by a median 0.013 eV (1%). But three of those searches ended with another path or site, and had values up to fourfold, or 1.5 eV, apart.", "In 97 random steps of this kind, searched with one potential, a second search with twice the tries found a path more than 0.1 eV lower, or one with no barrier, in 16, where barriers averaged 0.9 eV. Three slower ones hadn't ended, and neither search can find a mechanism that wasn't among its routes.", "In our DFT code, a finer k-mesh moved barriers and reaction energies by under 0.01 eV on average (under 1%), and by 0.17 eV at most.", "Energies are electronic ones, extrapolated to no smearing, with no zero-point, thermal or entropy terms and no spin–orbit coupling. They hold for this slab and coverage, and the slab's size wasn't varied for this case."], "reacting_bonds": {"site_and_mechanism": "with the oxygen entering the bond", "bonds_to_form": ["Si112–O130", "H114–O130", "H132–O131"], "bonds_to_break": ["Si112–H114", "O130–O131", "O130–H132"]}, "outcome": "One saddle was found on the path.", "values": [{"quantity": "barrier", "definition": "The energy of the saddle less that of the adsorbed complex. The path itself starts 0.11 eV above the latter, and no barrier between those two was calculated.", "eV": {"r²SCAN+rVV10": 1.13, "CCSD(T) on a cluster": null, "HSE06-D3(BJ)": 1.62, "rev-vdW-DF2": 1.0, "RPBE": 1.18, "ωB97M-V on a cluster": null}, "agreement": "The slab's 3 methods with dispersion span 0.62 eV, or 55% of r²SCAN+rVV10's value.", "zero_point_term_to_add_eV": {"r²SCAN+rVV10": -0.08}}, {"quantity": "saddle's energy from the gas", "definition": "The energy of the saddle less that of the reactants apart. It's negative where the saddle lies below the gas's level.", "eV": {"r²SCAN+rVV10": 0.37, "CCSD(T) on a cluster": null, "HSE06-D3(BJ)": 0.88, "rev-vdW-DF2": 0.28, "RPBE": 0.87, "ωB97M-V on a cluster": null}, "agreement": "The slab's 3 methods with dispersion agree on the sign, and span 0.60 eV, or 162% of r²SCAN+rVV10's value. RPBE, without dispersion, has the same sign as r²SCAN+rVV10.", "zero_point_term_to_add_eV": {"r²SCAN+rVV10": -0.02}}, {"quantity": "reverse barrier", "definition": "The energy of the saddle less that of the path's end.", "eV": {"r²SCAN+rVV10": 5.92, "CCSD(T) on a cluster": null, "HSE06-D3(BJ)": 6.34, "rev-vdW-DF2": 5.5, "RPBE": 5.55, "ωB97M-V on a cluster": null}, "agreement": "The slab's 3 methods with dispersion span 0.84 eV, or 14% of r²SCAN+rVV10's value.", "zero_point_term_to_add_eV": {"r²SCAN+rVV10": -0.17}}, {"quantity": "adsorption energy", "definition": "The energy of the adsorbed complex less that of the reactants apart. It's negative where the gas binds, before it reacts. Only places near the reacting sites were searched.", "eV": {"r²SCAN+rVV10": -0.76, "CCSD(T) on a cluster": -0.73, "HSE06-D3(BJ)": -0.74, "rev-vdW-DF2": -0.73, "RPBE": -0.31, "ωB97M-V on a cluster": -0.73}, "agreement": "The slab's 3 methods with dispersion agree on the sign, and span 0.03 eV, or 4% of r²SCAN+rVV10's value. RPBE, without dispersion, has the same sign as r²SCAN+rVV10.", "zero_point_term_to_add_eV": {"r²SCAN+rVV10": 0.06}}, {"quantity": "reaction energy", "definition": "The energy of the products apart less that of the reactants apart. It's negative where the step releases energy. The surface after was relaxed from this path's end, and may not be in its lowest form.", "eV": {"r²SCAN+rVV10": -4.76, "CCSD(T) on a cluster": -4.84, "HSE06-D3(BJ)": -4.72, "rev-vdW-DF2": -4.48, "RPBE": -4.37, "ωB97M-V on a cluster": -4.8}, "agreement": "The slab's 3 methods with dispersion agree on the sign, and span 0.28 eV, or 6% of r²SCAN+rVV10's value. RPBE, without dispersion, has the same sign as r²SCAN+rVV10.", "zero_point_term_to_add_eV": {"r²SCAN+rVV10": 0.01}}, {"quantity": "reaction energy to the lowest product found", "definition": "The same equation's energy, to the lowest product of a separate search over sites and conformers, which a learned potential proposed and DFT relaxed. No path to that product was calculated. This case's series take this value. Its route or site, before it relaxed: with the oxygen entering the bond. In it Si112 is bonded to H114, O104, O130 and N119; H113 is bonded to O130; O130 is bonded to H113 and Si112.", "eV": {"r²SCAN+rVV10": -4.97, "HSE06-D3(BJ)": -4.91, "rev-vdW-DF2": -4.66, "RPBE": -4.42}, "agreement": "The slab's 3 methods with dispersion agree on the sign, and span 0.31 eV, or 6% of r²SCAN+rVV10's value. RPBE, without dispersion, has the same sign as r²SCAN+rVV10."}, {"quantity": "reaction energy before anything leaves", "definition": "The energy of the path's end less that of the reactants apart.", "eV": {"r²SCAN+rVV10": -5.55, "CCSD(T) on a cluster": -5.56, "HSE06-D3(BJ)": -5.46, "rev-vdW-DF2": -5.22, "RPBE": -4.69, "ωB97M-V on a cluster": -5.53}, "agreement": "The slab's 3 methods with dispersion agree on the sign, and span 0.33 eV, or 6% of r²SCAN+rVV10's value. RPBE, without dispersion, has the same sign as r²SCAN+rVV10.", "zero_point_term_to_add_eV": {"r²SCAN+rVV10": 0.15}}, {"quantity": "desorption energy of what leaves", "definition": "The energy of the products apart less that of the path's end. It includes the surface's relaxation afterwards, and no barrier to it was searched for.", "eV": {"r²SCAN+rVV10": 0.79, "CCSD(T) on a cluster": 0.72, "HSE06-D3(BJ)": 0.74, "rev-vdW-DF2": 0.73, "RPBE": 0.32, "ωB97M-V on a cluster": 0.74}, "agreement": "The slab's 3 methods with dispersion agree on the sign, and span 0.06 eV, or 8% of r²SCAN+rVV10's value. RPBE, without dispersion, has the same sign as r²SCAN+rVV10.", "zero_point_term_to_add_eV": {"r²SCAN+rVV10": -0.14}}], "rate_constants": {"about": "log₁₀ of rates in s⁻¹ over one saddle at one site, by harmonic transition-state theory. Each takes its method's energies, and r²SCAN+rVV10's quantum vibrations of the atoms that the zero-point terms cover, with those under 50 cm⁻¹ raised to that. The spread is that of the methods with dispersion. It isn't the whole error, since tunnelling, other paths, anharmonic motion and the other atoms' entropy are left out. None is given where a barrier is too low for the theory, or from a molecule that the method binds by under 3kT. They haven't been checked against measurements, and aren't rates of growth or etching.", "tables": [{"of": "From the gas over the saddle. It's for a free site and an ideal gas at 1 Torr, and holds while adsorbed molecules mostly desorb again. None is given where they would mostly fill the site.", "rates": [{"celsius": 100, "log10_per_second": {"r²SCAN+rVV10": -3.8, "HSE06-D3(BJ)": -10.7, "rev-vdW-DF2": -2.6, "RPBE": -10.5}, "spread_in_decades": 8.1}, {"celsius": 200, "log10_per_second": {"r²SCAN+rVV10": -2.8, "HSE06-D3(BJ)": -8.3, "rev-vdW-DF2": -1.8, "RPBE": -8.1}, "spread_in_decades": 6.5}, {"celsius": 300, "log10_per_second": {"r²SCAN+rVV10": -2.1, "HSE06-D3(BJ)": -6.6, "rev-vdW-DF2": -1.3, "RPBE": -6.5}, "spread_in_decades": 5.3}, {"celsius": 400, "log10_per_second": {"r²SCAN+rVV10": -1.6, "HSE06-D3(BJ)": -5.4, "rev-vdW-DF2": -0.9, "RPBE": -5.3}, "spread_in_decades": 4.5}]}, {"of": "From the adsorbed complex over the saddle. The molecule can desorb instead, so this doesn't rank gases by how readily they react.", "rates": [{"celsius": 100, "log10_per_second": {"r²SCAN+rVV10": -2.4, "HSE06-D3(BJ)": -9.0, "rev-vdW-DF2": -0.7, "RPBE": -3.1}, "spread_in_decades": 8.3}, {"celsius": 200, "log10_per_second": {"r²SCAN+rVV10": 0.6, "HSE06-D3(BJ)": -4.6, "rev-vdW-DF2": 2.0, "RPBE": 0.1}, "spread_in_decades": 6.6}, {"celsius": 300, "log10_per_second": {"r²SCAN+rVV10": 2.6, "HSE06-D3(BJ)": -1.7, "rev-vdW-DF2": 3.7, "RPBE": 2.2}, "spread_in_decades": 5.4}, {"celsius": 400, "log10_per_second": {"r²SCAN+rVV10": 4.0, "HSE06-D3(BJ)": 0.3, "rev-vdW-DF2": 4.9, "RPBE": 3.6}, "spread_in_decades": 4.6}]}, {"of": "Backwards from the path's end over the saddle. The molecule can desorb instead, so this doesn't rank gases by how readily they react.", "rates": [{"celsius": 100, "log10_per_second": {"r²SCAN+rVV10": -65.1, "HSE06-D3(BJ)": -70.8, "rev-vdW-DF2": -59.4, "RPBE": -60.1}, "spread_in_decades": 11.4}, {"celsius": 200, "log10_per_second": {"r²SCAN+rVV10": -48.6, "HSE06-D3(BJ)": -53.2, "rev-vdW-DF2": -44.2, "RPBE": -44.7}, "spread_in_decades": 9.0}, {"celsius": 300, "log10_per_second": {"r²SCAN+rVV10": -37.9, "HSE06-D3(BJ)": -41.7, "rev-vdW-DF2": -34.2, "RPBE": -34.7}, "spread_in_decades": 7.5}, {"celsius": 400, "log10_per_second": {"r²SCAN+rVV10": -30.4, "HSE06-D3(BJ)": -33.6, "rev-vdW-DF2": -27.3, "RPBE": -27.7}, "spread_in_decades": 6.3}]}]}, "notes": ["CCSD(T) on a cluster gave no energy for the saddle. A closed shell or a doublet on the cluster can't stand for the slab's spin.", "ωB97M-V on a cluster gave no energy for the saddle. A closed shell or a doublet on the cluster can't stand for the slab's spin.", "HSE06-D3(BJ)'s exact exchange is on VASP's coarser grid (PRECFOCK = Fast). "], "states": {"about": "All of these are r²SCAN+rVV10's, unless a key names another method. An atom's number is its place in the cell, and a bonded neighbour is any atom within about 1.3 times the sum of the covalent radii, which at a saddle can be a mere contact. Energies count from the surface before the step, with any arriving gas far away. An imaginary wavenumber is from DFT's curvature along a direction that the optimiser's model gave, so its size is roughly a lower limit. Stiff vibrations are the harmonic ones above 1300 cm⁻¹, of the atoms around the reacting bonds alone. A slab's gap and edges are those of the whole thin slab at its k-points, surface states and underside included, so they aren't the material's own. Where a molecule has no bound empty level, its LUMO is a state of its box. The dipole is the whole cell's, and is positive where its positive end is on top. Bader's charges are from VASP's smooth valence density, in basins that critic2 found, and in tests lay up to 0.23 e from those of our DFT code (about 6% of Si's, and 10% of H's). ", "in_order": [{"state": "the surface before the step", "is": "a minimum", "lengths_Å": {"Si112–H114": 1.48}, "stiff_vibrations_per_cm": [1354, 2215, 2222, 3389], "bonded_neighbours_Å": {"Si112": "H113 1.48, H114 1.48, O104 1.63, N119 1.74", "H114": "Si112 1.48"}, "bader_charges_e": {"Si112": 2.9, "H114": -0.65}, "gap_eV": {"r²SCAN+rVV10": 5.27, "HSE06-D3(BJ)": 6.12}, "band_edges_from_the_vacuum_eV": {"r²SCAN+rVV10": {"highest_filled": -6.45, "lowest_empty": -1.18}, "HSE06-D3(BJ)": {"highest_filled": -7.12, "lowest_empty": -1.0}}, "dipole_e_Å": 0.27}, {"state": "the arriving gas", "is": "a molecule of H₂O₂", "lengths_Å": {"H132–O131": 1.88, "O130–O131": 1.45, "O130–H132": 0.97}, "stiff_vibrations_per_cm": [1327, 1430, 3727, 3729], "bonded_neighbours_Å": {"O130": "H132 0.97, O131 1.45", "O131": "H133 0.97, O130 1.45", "H132": "O130 0.97"}, "bader_charges_e": {"O130": -0.61, "O131": -0.62, "H132": 0.61}, "homo_lumo_gap_eV": {"r²SCAN+rVV10": 5.93, "HSE06-D3(BJ)": 7.35}}, {"state": "the adsorbed complex", "is": "a minimum off the path, the lowest that was found with the gas whole, which may lie at another site", "energy_eV": -0.76, "lengths_Å": {"H132–O131": 1.89, "O130–O131": 1.45, "O130–H132": 0.97, "H133–O98": 1.61, "O131–H109": 1.82}, "stiff_vibrations_per_cm": [1347, 1386, 1540, 2217, 2246, 2986, 3374, 3705], "bonded_neighbours_Å": {"O98": "H101 1.04, Si74 1.62", "H109": "O105 0.97", "O130": "H132 0.97, O131 1.45", "O131": "H133 1.01, O130 1.45", "H132": "O130 0.97", "H133": "O131 1.01"}, "bader_charges_e": {"O98": -1.5, "H109": 0.7, "O130": -0.63, "O131": -0.69, "H132": 0.64, "H133": 0.67, "sum over the atoms from the gas": -0.01}, "gap_eV": {"r²SCAN+rVV10": 5.25, "HSE06-D3(BJ)": 6.26}, "dipole_e_Å": 0.37}, {"state": "the path's start", "is": "a minimum", "energy_eV": -0.66, "lengths_Å": {"Si112–O130": 3.09, "H114–O130": 2.58, "H132–O131": 1.88, "Si112–H114": 1.48, "O130–O131": 1.46, "O130–H132": 0.97}}, {"state": "the saddle", "is": "a saddle", "energy_eV": 0.37, "lengths_Å": {"Si112–O130": 1.98, "H114–O130": 1.58, "H132–O131": 2.11, "Si112–H114": 1.61, "O130–O131": 1.81, "O130–H132": 0.97}, "angles_deg": {"H114–Si112–O130": 51, "O131–O130–Si112": 131, "H132–O130–Si112": 108, "Si112–H114–O130": 77, "O131–O130–H114": 176, "H132–O130–H114": 88, "O130–O131–H132": 27, "O130–H132–O131": 59}, "imaginary_wavenumber_per_cm": 489, "stiff_vibrations_per_cm": [1383, 1633, 2128, 3300, 3535, 3690], "bonded_neighbours_Å": {"Si112": "H113 1.50, H114 1.61, O104 1.62, O130 1.98, N119 1.71", "H114": "Si112 1.61", "O130": "H132 0.97, Si112 1.98", "O131": "H133 0.98", "H132": "O130 0.97"}, "bader_charges_e": {"Si112": 2.94, "H114": -0.3, "O130": -0.87, "O131": -0.9, "H132": 0.67}, "gap_eV": {"r²SCAN+rVV10": 2.59, "HSE06-D3(BJ)": 3.56}, "dipole_e_Å": 0.32}, {"state": "the path's end", "is": "a minimum", "energy_eV": -5.55, "lengths_Å": {"Si112–O130": 1.65, "H114–O130": 0.96, "H132–O131": 0.97, "Si112–H114": 2.26, "O130–O131": 2.87, "O130–H132": 1.92}, "stiff_vibrations_per_cm": [1377, 1644, 2254, 3328, 3546, 3627, 3811], "bonded_neighbours_Å": {"Si112": "H113 1.47, O104 1.62, O130 1.65, N119 1.71", "H114": "O130 0.96", "O130": "H114 0.96, Si112 1.65", "O131": "H132 0.97, H133 0.97", "H132": "O131 0.97"}, "bader_charges_e": {"Si112": 3.05, "H114": 0.73, "O130": -1.53, "O131": -1.32, "H132": 0.66}, "gap_eV": {"r²SCAN+rVV10": 5.47, "HSE06-D3(BJ)": 6.3}, "dipole_e_Å": 0.34}, {"state": "the surface after the step", "is": "a minimum", "lengths_Å": {"Si112–O130": 1.63, "H114–O130": 0.96, "Si112–H114": 2.26}, "stiff_vibrations_per_cm": [1358, 2242, 3394, 3834], "bonded_neighbours_Å": {"Si112": "H113 1.48, O104 1.63, O130 1.63, N119 1.72", "H114": "O130 0.96", "O130": "H114 0.96, Si112 1.63"}, "bader_charges_e": {"Si112": 3.05, "H114": 0.67, "O130": -1.48}, "gap_eV": {"r²SCAN+rVV10": 5.38, "HSE06-D3(BJ)": 6.24}, "band_edges_from_the_vacuum_eV": {"r²SCAN+rVV10": {"highest_filled": -6.58, "lowest_empty": -1.2}, "HSE06-D3(BJ)": {"highest_filled": -7.28, "lowest_empty": -1.04}}, "dipole_e_Å": 0.24}, {"state": "the leaving gas", "is": "a molecule of H₂O", "lengths_Å": {"H132–O131": 0.96}, "stiff_vibrations_per_cm": [1636, 3782, 3885], "bonded_neighbours_Å": {"O131": "H133 0.96, H132 0.96", "H132": "O131 0.96"}, "bader_charges_e": {"O131": -1.24, "H132": 0.62}, "homo_lumo_gap_eV": {"r²SCAN+rVV10": 7.2, "HSE06-D3(BJ)": 7.96}}]}, "structures": {"about": "Positions in Å of the reacting groups and the atoms that hold them, with the vacuum along +z. The slab is periodic in its plane, so two bonded atoms may be printed a cell apart. The minima and saddles are r²SCAN+rVV10's.", "the path's start": "O104 4.97 11.70 14.30; Si112 4.08 11.59 15.66; H113 3.18 12.76 15.77; H114 4.97 11.60 16.84; N119 3.10 10.17 15.45; O130 6.37 9.56 16.06; O131 6.61 8.16 15.78; H132 6.45 9.56 17.03; H133 7.45 8.23 15.24", "the saddle": "O104 5.01 11.59 14.24; Si112 4.26 11.28 15.64; H113 3.48 12.50 16.01; H114 5.20 11.49 16.94; N119 3.11 10.02 15.46; O130 5.72 10.13 16.33; O131 6.34 8.53 15.75; H132 6.57 10.58 16.15; H133 7.19 8.74 15.31", "the path's end": "O104 4.96 11.65 14.27; Si112 4.24 11.38 15.69; H113 3.56 12.60 16.16; H114 6.01 11.66 17.07; N119 3.15 10.08 15.46; O130 5.41 10.96 16.78; O131 6.44 8.47 15.79; H132 6.22 9.32 16.21; H133 7.31 8.57 15.36"}, "run_times": ["search for the lowest product with the learned potential PET-MAD and D3(BJ), 2 runs (133 to 145 atoms): 480 to 955 s each on 16 vCPUs (AMD EPYC, Intel Xeon).", "first guesses at the step's saddles with the learned potential PET-MAD and D3(BJ), 2 runs (133 to 145 atoms): 393 to 638 s each on 16 vCPUs (AMD EPYC, Intel Xeon).", "relaxations with a learned potential, and not DFT, 3 runs (129 to 133 atoms): 47 to 59 s each on one shared H100.", "checks of the proposed structures with the learned potential PET-MAD and D3(BJ), 3 runs (133 to 145 atoms): 51 to 258 s each on 8 vCPUs (AMD EPYC).", "search for the step's paths with the learned potential PET-MAD and D3(BJ) (133 atoms): 10,419 s on 16 vCPUs (AMD EPYC).", "searches for saddles and their ends with a learned potential, and not DFT, 3 runs (133 atoms): 39 to 206 s each on one shared H100.", "single points of a molecule or a capped cluster in HSE06-D3(BJ), ωB97M-V, r²SCAN+rVV10, in a triple-zeta basis, in PySCF, 6 runs (3 to 12 atoms): 9 to 64 s each on 8 vCPUs (AMD EPYC).", "CCSD(T) of a molecule or a capped cluster in a triple-zeta basis, with MP2 in a quadruple-zeta one, in PySCF, 6 runs (3 to 12 atoms): 7 to 72 s each on 8 vCPUs (AMD EPYC, Intel Xeon)."]}